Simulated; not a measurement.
{"title": "SiH₃Cl(g) → SiH₂Cl* + H*, at neighbouring atoms of two dimers in one row (bare Ge and bare Sn) on Ge(001)-2×1", "sort": "dissociative adsorption", "process": "epitaxy on Ge from the vapour, or its doping, pretreatment or contamination", "equation": "SiH₃Cl(g) → SiH₂Cl* + H*", "surface": "Ge(001)-2×1: rows of dimers, eight to a cell. It is clean. The site is neighbouring atoms of two dimers in one row (Ge and Sn), which are bare. In the equation, * marks a group on the surface.", "molecules": ["chlorosilane"], "series": [{"series": "dissociative adsorption, as the site's atoms change (reaction: SiH₃Cl(g) → SiH₂Cl* + H*; crystal: Ge; face: (001)-2×1; cover of the other sites: none; site: neighbouring atoms of two dimers in one row)", "what_changes": "the site's atoms", "here": "at neighbouring atoms of two dimers in one row (bare Ge and bare Sn)"}, {"series": "dissociative adsorption, as the reaction changes (crystal: Ge; face: (001)-2×1; cover of the other sites: none; at neighbouring atoms of two dimers in one row (bare Ge and bare Sn))", "what_changes": "the reaction", "here": "SiH₃Cl(g) → SiH₂Cl* + H*"}, {"series": "dissociative adsorption, as the site changes (reaction: SiH₃Cl(g) → SiH₂Cl* + H*; crystal: Ge; face: (001)-2×1; cover of the other sites: none; site's atoms: Ge and Sn)", "what_changes": "the site", "here": "at neighbouring atoms of two dimers in one row (bare Ge and bare Sn)"}], "method": {"slab": "The slab has 7 atomic layers, and was built at the bulk's r²SCAN+rVV10 lattice constants. Its lowest two layers are held, as is the underside's ending of H. The top's reconstruction and cover were chosen, and weren't tested against others. For this record DFT relaxed all but the 64 held atoms of the slab's 144 (SnGe₁₁₁H₃₂), in a periodic cell of 16.00 by 16.00 Å at 90° (2.56 nm²) that is 27.5 Å high.", "dft": "Plane-wave PAW DFT in our DFT code, with a cutoff of 510 eV (around which the plane waves fade out), the single k-point (0.25, 0.25), Gaussian smearing of 0.02 eV and a dipole correction. Each gas is one molecule in a box, at the same cutoff. Structures were converged on r²SCAN+rVV10's own forces, to 0.03 eV/Å unless a doubt says otherwise, by our optimiser, in which a learned potential only chooses the next point. Each energy is then a single point with a search for lower electronic states, magnetic ones included. The values in HSE06-D3(BJ), rev-vdW-DF2 and RPBE are such single points on r²SCAN+rVV10's structures, and not those methods' own minima or saddles. RPBE has no dispersion term, so can put a state that dispersion binds, as it does a large adsorbed molecule, far too high.", "search": "Paths were searched with the potential PET-MAD (PET-MAD-S 1.6, learned from r²SCAN without spin), with D3(BJ) added. From 2 choices of reacting atoms it relaxed 104 poses with the bonds half made, tried to climb from 20 of them to saddles, and drove the bonds from 10 other starts, and found 12 paths, repeats included. The choices were of these sorts: SiH₂Cl goes to the Ge atom and H to the Sn atom; SiH₂Cl goes to the Sn atom and H to the Ge atom. 4 of the lowest paths were then tried in DFT. The record gives one that runs downhill from the gas if there is one, and otherwise the lowest, preferring those without side reactions. Each saddle has a negative curvature in DFT, and was followed down on both sides. A lower path, or another reaction altogether, may exist. Any barrier between the gas and the path's start wasn't searched for in DFT.", "zero_point_terms": "They are harmonic, from the vibrations of 12 atoms at and around the reacting bonds, with all the others held. Each is for r²SCAN+rVV10's own states, and needn't suit a method whose value is between others.", "warnings": "The optimiser's points go through the program's interface for dynamics, which can warn of a trajectory's energy whenever the search jumps to an unrelated structure. A real change of electronic state at a given structure shows against its single point, and is then listed as a doubt."}, "known_errors": ["This sort of step missed our check against measurements. Against 3 measured activation energies of hydrides' and HCl's sticking on Si(001) and Ge(001), with zero-point terms added and the lowest of our mechanisms for each, r²SCAN+rVV10 was off by 0.33 eV on average (98% of their mean size), and too low in each. On the same structures the error was 0.26 eV (77%) in HSE06-D3(BJ), 0.21 eV (62%) in rev-vdW-DF2, 0.19 eV (57%) in RPBE. An apparent activation energy of sticking is only a rough measure of the saddle's energy from the gas.", "In 94 random steps of this kind, a second search with two to four times the tries found a path more than 0.1 eV lower, or one with no barrier, in 6, where barriers averaged 1.0 eV. Six slower ones hadn't ended, and neither search can find a mechanism that wasn't among its routes.", "On our structures, mostly of non-metals, VASP's single points repeated 133 of r²SCAN+rVV10's barriers to 0.008 eV on average (1% of their mean size), and 159 reaction energies to 0.012 eV (1%). A finer k-mesh moved such values by under 0.01 eV on average (under 1%), and by 0.17 eV at most.", "Energies are electronic ones, extrapolated to no smearing, with no zero-point, thermal or entropy terms and no spin–orbit coupling. They hold for this slab and coverage, and the slab's size wasn't varied for this case."], "reacting_bonds": {"site_and_mechanism": "SiH₂Cl goes to the Sn atom and H to the Ge atom", "bonds_to_form": ["Si145–Sn15", "H147–Ge11"], "bonds_to_break": ["Si145–H147"]}, "outcome": "One saddle was found on the path.", "values": [{"quantity": "barrier", "definition": "The energy of the saddle less that of the path's start.", "eV": {"r²SCAN+rVV10": 0.63, "HSE06-D3(BJ)": 0.78, "rev-vdW-DF2": 0.66, "RPBE": 0.5}, "agreement": "The slab's 3 methods with dispersion span 0.15 eV, or 24% of r²SCAN+rVV10's value.", "zero_point_term_to_add_eV": {"r²SCAN+rVV10": -0.05}}, {"quantity": "saddle's energy from the gas", "definition": "The energy of the saddle less that of the reactants apart. It's negative where the saddle lies below the gas's level.", "eV": {"r²SCAN+rVV10": 0.24, "HSE06-D3(BJ)": 0.23, "rev-vdW-DF2": 0.33, "RPBE": 0.78}, "agreement": "The slab's 3 methods with dispersion agree on the sign, and span 0.10 eV, or 42% of r²SCAN+rVV10's value. RPBE, without dispersion, has the same sign as r²SCAN+rVV10.", "zero_point_term_to_add_eV": {"r²SCAN+rVV10": -0.04}}, {"quantity": "reverse barrier", "definition": "The energy of the saddle less that of the path's end.", "eV": {"r²SCAN+rVV10": 1.2, "HSE06-D3(BJ)": 1.25, "rev-vdW-DF2": 0.98, "RPBE": 1.03}, "agreement": "The slab's 3 methods with dispersion span 0.27 eV, or 22% of r²SCAN+rVV10's value.", "zero_point_term_to_add_eV": {"r²SCAN+rVV10": -0.05}}, {"quantity": "largest rise", "definition": "Each method's own largest rise from one state to a later one, between the reactants and the products, among the states that it calculated. In r²SCAN+rVV10 it's from the path's start to the saddle.", "eV": {"r²SCAN+rVV10": 0.63, "HSE06-D3(BJ)": 0.78, "rev-vdW-DF2": 0.66, "RPBE": 0.78}, "agreement": "The slab's 3 methods with dispersion span 0.15 eV, or 24% of r²SCAN+rVV10's value.", "zero_point_term_to_add_eV": {"r²SCAN+rVV10": -0.05}}, {"quantity": "adsorption energy", "definition": "The energy of the path's start less that of the reactants apart. It's negative where the gas binds, before it reacts. Only places near the reacting sites were searched.", "eV": {"r²SCAN+rVV10": -0.39, "HSE06-D3(BJ)": -0.55, "rev-vdW-DF2": -0.32, "RPBE": 0.28}, "agreement": "The slab's 3 methods with dispersion agree on the sign, and span 0.23 eV, or 59% of r²SCAN+rVV10's value. RPBE, without dispersion, has the opposite sign to r²SCAN+rVV10.", "zero_point_term_to_add_eV": {"r²SCAN+rVV10": 0.01}}, {"quantity": "reaction energy", "definition": "The energy of the path's end less that of the reactants apart. It's negative where the step releases energy. The product is the minimum in which this path ends, and may not be the lowest.", "eV": {"r²SCAN+rVV10": -0.96, "HSE06-D3(BJ)": -1.02, "rev-vdW-DF2": -0.64, "RPBE": -0.25}, "agreement": "The slab's 3 methods with dispersion agree on the sign, and span 0.38 eV, or 40% of r²SCAN+rVV10's value. RPBE, without dispersion, has the same sign as r²SCAN+rVV10.", "zero_point_term_to_add_eV": {"r²SCAN+rVV10": 0.01}}, {"quantity": "reaction energy to the lowest product found", "definition": "The same equation's energy, to the lowest product of a separate search over sites and conformers, which a learned potential proposed and DFT relaxed. No path to that product was calculated. This case's series take this value. Its route or site, before it relaxed: SiH₂Cl goes to the Sn atom and H to the Ge atom. In it Ge11 is bonded to H147, Ge27, Ge23 and Ge12; Sn15 is bonded to Si145, Ge31, Ge27 and Ge16; Si145 is bonded to H149, H148, Cl146 and Sn15; H147 is bonded to Ge11. It's the lower of the two in r²SCAN+rVV10, but in RPBE the product of the plain reaction energy lies lower.", "eV": {"r²SCAN+rVV10": -1.04, "HSE06-D3(BJ)": -1.12, "rev-vdW-DF2": -0.74, "RPBE": -0.21}, "agreement": "The slab's 3 methods with dispersion agree on the sign, and span 0.38 eV, or 37% of r²SCAN+rVV10's value. RPBE, without dispersion, has the same sign as r²SCAN+rVV10."}], "rate_constants": {"about": "log₁₀ of rates in s⁻¹ over one saddle at one site, by harmonic transition-state theory. Each takes its method's energies, and r²SCAN+rVV10's quantum vibrations of the atoms that the zero-point terms cover, with those under 50 cm⁻¹ raised to that. The spread is that of the methods with dispersion. It isn't the whole error, since tunnelling, other paths, anharmonic motion and the other atoms' entropy are left out. None is given where a barrier is too low for the theory, or from a molecule that the method binds by under 3kT. They haven't been checked against measurements, and aren't rates of growth or etching.", "tables": [{"of": "From the gas over the saddle. It's for a free site and an ideal gas at 1 Torr, and holds while adsorbed molecules mostly desorb again. None is given where they would mostly fill the site.", "rates": [{"celsius": 300, "log10_per_second": {"r²SCAN+rVV10": -0.8, "HSE06-D3(BJ)": -0.8, "rev-vdW-DF2": -1.7, "RPBE": -5.6}, "spread_in_decades": 0.9}, {"celsius": 400, "log10_per_second": {"r²SCAN+rVV10": -0.5, "HSE06-D3(BJ)": -0.4, "rev-vdW-DF2": -1.2, "RPBE": -4.5}, "spread_in_decades": 0.8}, {"celsius": 500, "log10_per_second": {"r²SCAN+rVV10": -0.2, "HSE06-D3(BJ)": -0.1, "rev-vdW-DF2": -0.8, "RPBE": -3.7}, "spread_in_decades": 0.7}]}, {"of": "From the path's start over the saddle. The molecule can desorb instead, so this doesn't rank gases by how readily they react.", "rates": [{"celsius": 300, "log10_per_second": {"r²SCAN+rVV10": 6.4, "HSE06-D3(BJ)": 5.1, "rev-vdW-DF2": 6.1, "RPBE": null}, "spread_in_decades": 1.3}, {"celsius": 400, "log10_per_second": {"r²SCAN+rVV10": 7.1, "HSE06-D3(BJ)": 6.1, "rev-vdW-DF2": 6.9, "RPBE": null}, "spread_in_decades": 1.0}, {"celsius": 500, "log10_per_second": {"r²SCAN+rVV10": 7.7, "HSE06-D3(BJ)": 6.8, "rev-vdW-DF2": 7.5, "RPBE": null}, "spread_in_decades": 0.9}]}, {"of": "Backwards from the path's end over the saddle.", "rates": [{"celsius": 300, "log10_per_second": {"r²SCAN+rVV10": 2.2, "HSE06-D3(BJ)": 1.8, "rev-vdW-DF2": 4.2, "RPBE": 3.8}, "spread_in_decades": 2.4}, {"celsius": 400, "log10_per_second": {"r²SCAN+rVV10": 3.8, "HSE06-D3(BJ)": 3.4, "rev-vdW-DF2": 5.4, "RPBE": 5.1}, "spread_in_decades": 2.0}, {"celsius": 500, "log10_per_second": {"r²SCAN+rVV10": 4.9, "HSE06-D3(BJ)": 4.6, "rev-vdW-DF2": 6.4, "RPBE": 6.0}, "spread_in_decades": 1.8}]}]}, "notes": ["HSE06-D3(BJ)'s values are less sure, since the program warned of the path's start (dispersion reference change)."], "states": {"about": "All of these are r²SCAN+rVV10's, unless a key names another method. An atom's number is its place in the cell, and a bonded neighbour is any atom within about 1.3 times the sum of the covalent radii, which at a saddle can be a mere contact. Energies count from the surface before the step, with any arriving gas far away. An imaginary wavenumber is from DFT's curvature along a direction that the optimiser's model gave, so its size is a lower limit. Stiff vibrations are the harmonic ones above 1300 cm⁻¹, of the atoms around the reacting bonds alone. Bader's charges are left out where their basins were doubtful, and on a slab with covalent bonds between like atoms, where their signs can mislead. Löwdin's are on another scale, and are too positive by the electrons that their orbitals miss, as their mean shows. A slab's gap and edges are those of the whole thin slab at its k-points, surface states and underside included, so they aren't the material's own. Those points omit Γ, so they can overstate even the slab's gap, and serve only to compare states. Where a molecule has no bound empty level, its LUMO is a state of its box. The dipole is the whole cell's, and is positive where its positive end is on top.", "in_order": [{"state": "the surface before the step", "is": "a minimum", "bonded_neighbours_Å": {"Ge11": "Ge23 2.43, Ge27 2.43, Ge12 2.53", "Sn15": "Ge31 2.72, Ge27 2.72, Ge16 2.75"}, "loewdin_charges_e": {"Ge11": 0.2, "Sn15": 0.09, "mean of all atoms": 0.03}, "gap_eV": {"r²SCAN+rVV10": 0.73, "HSE06-D3(BJ)": 1.08}, "band_edges_from_the_vacuum_eV": {"r²SCAN+rVV10": {"highest_filled": -5.12, "lowest_empty": -4.38}, "HSE06-D3(BJ)": {"highest_filled": -5.21, "lowest_empty": -4.13}}, "dipole_e_Å": -0.07}, {"state": "the arriving gas", "is": "a molecule of SiH₃Cl", "lengths_Å": {"Si145–H147": 1.48}, "stiff_vibrations_per_cm": [2246, 2255, 2256], "bonded_neighbours_Å": {"Si145": "H148 1.48, H147 1.48, H149 1.48, Cl146 2.05", "H147": "Si145 1.48"}, "loewdin_charges_e": {"Si145": 0.8, "H147": -0.08, "mean of all atoms": 0.06}, "homo_lumo_gap_eV": {"r²SCAN+rVV10": 7.31, "HSE06-D3(BJ)": 7.88}}, {"state": "the path's start", "is": "a minimum", "energy_eV": -0.39, "lengths_Å": {"Si145–Sn15": 4.36, "H147–Ge11": 2.1, "Si145–H147": 1.51}, "stiff_vibrations_per_cm": [1975, 2246, 2264], "bonded_neighbours_Å": {"Ge11": "Ge23 2.44, Ge27 2.45, Ge12 2.55", "Sn15": "Ge27 2.71, Ge31 2.72, Ge16 2.74", "Si145": "H148 1.48, H149 1.48, H147 1.51, Cl146 2.04", "H147": "Si145 1.51"}, "loewdin_charges_e": {"Ge11": 0.18, "Sn15": 0.05, "Si145": 0.82, "H147": -0.09, "mean of all atoms": 0.03}, "gap_eV": {"r²SCAN+rVV10": 0.75, "HSE06-D3(BJ)": 1.1}, "dipole_e_Å": 0.09}, {"state": "the saddle", "is": "a saddle", "energy_eV": 0.24, "lengths_Å": {"Si145–Sn15": 2.87, "H147–Ge11": 1.75, "Si145–H147": 1.73}, "angles_deg": {"H147–Si145–Sn15": 75, "Si145–H147–Ge11": 163}, "imaginary_wavenumber_per_cm": 129, "stiff_vibrations_per_cm": [1320, 2169, 2187], "bonded_neighbours_Å": {"Ge11": "H147 1.75, Ge27 2.42, Ge23 2.49, Ge12 2.58", "Sn15": "Ge27 2.61, Ge16 2.70, Ge31 2.70, Si145 2.87", "Si145": "H149 1.49, H148 1.49, H147 1.73, Cl146 2.09, Sn15 2.87", "H147": "Si145 1.73, Ge11 1.75"}, "loewdin_charges_e": {"Ge11": 0.14, "Sn15": 0.15, "Si145": 0.64, "H147": -0.09, "mean of all atoms": 0.03}, "gap_eV": {"r²SCAN+rVV10": 0.76, "HSE06-D3(BJ)": 1.11}, "dipole_e_Å": -0.34}, {"state": "the path's end", "is": "a minimum", "energy_eV": -0.96, "lengths_Å": {"Si145–Sn15": 2.57, "H147–Ge11": 1.54, "Si145–H147": 4.1}, "stiff_vibrations_per_cm": [2024, 2210, 2225], "bonded_neighbours_Å": {"Ge11": "H147 1.54, Ge27 2.44, Ge23 2.45, Ge12 2.58", "Sn15": "Si145 2.57, Ge31 2.62, Ge27 2.62, Ge16 2.68", "Si145": "H149 1.48, H148 1.48, Cl146 2.06, Sn15 2.57", "H147": "Ge11 1.54"}, "loewdin_charges_e": {"Ge11": 0.07, "Sn15": 0.2, "Si145": 0.61, "H147": -0.03, "mean of all atoms": 0.03}, "gap_eV": {"r²SCAN+rVV10": 0.74, "HSE06-D3(BJ)": 1.09}, "dipole_e_Å": -0.12}]}, "structures": {"about": "Positions in Å of the reacting groups and the atoms that hold them, with the vacuum along +z. The slab is periodic in its plane, so two bonded atoms may be printed a cell apart. The minima and saddles are r²SCAN+rVV10's.", "the path's start": "Ge11 8.98 7.97 14.94; Ge12 11.40 8.00 15.74; Sn15 8.57 11.98 15.98; Ge16 11.12 12.00 14.97; Ge23 8.09 5.85 14.13; Ge27 8.09 10.09 14.09; Ge31 8.07 13.92 14.14; Si145 6.91 8.24 17.51; Cl146 6.16 6.35 17.63; H147 8.31 8.12 16.93; H148 6.09 9.07 16.60; H149 7.03 8.82 18.86", "the saddle": "Ge11 8.89 8.10 15.17; Ge12 11.40 8.04 15.78; Sn15 8.61 11.80 15.65; Ge16 11.21 11.97 14.94; Ge23 8.08 5.95 14.23; Ge27 8.11 9.98 13.84; Ge31 8.02 13.99 14.18; Si145 7.45 10.06 17.62; Cl146 7.70 8.53 19.03; H147 8.35 9.01 16.57; H148 6.17 9.88 16.89; H149 7.32 11.19 18.57", "the path's end": "Ge11 8.81 7.95 15.38; Ge12 11.35 7.99 15.80; Sn15 8.67 12.02 15.47; Ge16 11.30 11.99 14.93; Ge23 8.12 5.95 14.14; Ge27 8.06 9.88 14.08; Ge31 8.03 14.11 14.04; Si145 8.26 11.88 18.01; Cl146 9.68 10.57 18.74; H147 8.08 7.99 16.74; H148 6.92 11.33 18.31; H149 8.43 13.18 18.69"}, "run_times": ["relaxations with the learned potential PET-MAD and D3(BJ) (144 atoms): 47 s on 8 vCPUs (AMD EPYC).", "r²SCAN+rVV10 relaxation in our DFT code, with the learned potential PET-MAD choosing the steps, 14 runs (144 to 151 atoms): 130 to 1,013 s each on 16 vCPUs (AMD EPYC, Intel Xeon).", "r²SCAN+rVV10 single point in our DFT code, with a search for lower electronic states, 14 runs (144 to 149 atoms): 282 to 1,121 s each on 16 vCPUs (AMD EPYC, AMD EPYC 9755, Intel Xeon, Intel Xeon Platinum 8488C).", "search for the step's paths with the learned potential PET-MAD and D3(BJ) (149 atoms): 1,454 s on 16 vCPUs (Intel Xeon).", "r²SCAN+rVV10 relaxation of a molecule in our DFT code, with the learned potential PET-MAD choosing the steps (5 atoms): 15 s on 8 vCPUs (AMD EPYC).", "r²SCAN+rVV10 single point of a molecule in our DFT code, with a search for lower electronic states (5 atoms): 17 s on 8 vCPUs (AMD EPYC).", "r²SCAN+rVV10 search for saddles and their ends in our DFT code, with the learned potential PET-MAD choosing the steps (149 atoms): 5,431 s on 16 vCPUs (Intel Xeon).", "search for the lowest product with the learned potential PET-MAD and D3(BJ) (149 atoms): 622 s on 16 vCPUs (AMD EPYC).", "rev-vdW-DF2 single point in our DFT code, with a search for lower electronic states, 2 runs (144 to 149 atoms): 256 to 280 s each on 16 vCPUs (AMD EPYC, Intel Xeon 6975P-C).", "RPBE single point in our DFT code, with a search for lower electronic states, 2 runs (144 to 149 atoms): 247 to 338 s each on 16 vCPUs (AMD EPYC, AMD EPYC 9755).", "HSE06-D3(BJ) single point in our DFT code, with a search for lower electronic states (149 atoms): 44 s on one H100.", "rev-vdW-DF2 single point of a molecule in our DFT code, with a search for lower electronic states (5 atoms): 19 s on 8 vCPUs (AMD EPYC).", "RPBE single point of a molecule in our DFT code, with a search for lower electronic states (5 atoms): 10 s on 8 vCPUs (AMD EPYC).", "HSE06-D3(BJ) single point of a molecule in our DFT code, with a search for lower electronic states (5 atoms): 18 s on 8 vCPUs (AMD EPYC).", "HSE06-D3(BJ) single point in our DFT code, with a search for lower electronic states (144 atoms): 33 s on one H200.", "rev-vdW-DF2 single points on 3 structures in our DFT code, with a search for lower electronic states (149 atoms): 1,252 s on 16 vCPUs (Intel Xeon).", "RPBE single points on 3 structures in our DFT code, with a search for lower electronic states (149 atoms): 628 s on 16 vCPUs (AMD EPYC).", "HSE06-D3(BJ) single points on 3 structures in our DFT code, with a search for lower electronic states (149 atoms): 117 s on one H100.", "r²SCAN+rVV10 force constants by finite differences in our DFT code, 4 runs (144 to 149 atoms): 1,363 to 3,903 s each on 16 vCPUs (AMD EPYC, Intel Xeon).", "r²SCAN+rVV10 force constants by finite differences in our DFT code (5 atoms): 81 s on 8 vCPUs (AMD EPYC)."]}